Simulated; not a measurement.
{"formula": "SrPt5Si3", "space_group": "Cmcm", "property": "orbital make-up of the electronic states", "method": {"name": "r²SCAN, with Löwdin's projections of the states", "program": "our DFT code", "known_error": "In our tests on 61 crystals, our DFT code and VASP agreed within 0.05 eV on a centre and 1 point on a share nine times in ten, but another choice of orbitals often changes a share by 10 to 60% of itself, and typically moves a centre by 0.1 eV, or by 0.3 for an early metal's d and 0.7 for a metal's p."}, "notes": ["Our DFT code projects the states on free atoms' orbitals, made orthogonal by Löwdin's method, and our own script averages over energy, so counts and shares are approximate.", "A shell's centre is the mean energy of the middle 80% of its filled states, over all its element's atoms, and its marks are the means around their 10% and 90% points. Its count includes its share of the bonds, so a formally empty shell has one too.", "Energies are from the Fermi level, and states are counted down to −12 eV, or −17 for Si 3p. A shell may have gaps between its marks, so its centre is a mean and needn't be a level. Weight in a distant band can pull a mark far out, and the centre too.", "Densities of states are of both spins, and are converged to about 5%, except beside narrow peaks and in dips. Those at the Fermi level are averaged over about 0.1 eV, so beside a steep edge they take in its tail.", "The rest of the states lies in shells that aren't named, such as most elements' outer s, or in no orbital, as between the atoms. Most metals' empty p shells aren't projected on, so their neighbours' counts and shares take in part of that weight.", "The empty d shell of Sr is projected on for the shares, and not for the counts.", "The d shell of Sr is wide enough to take in part of the neighbours' states, so its weight at the Fermi level can be too high.", "These states are calculated without spin–orbit coupling, which would split Pt 5d."], "structure": {"cell": {"a": 3.958, "b": 12.5, "c": 12.677}, "sites": [["Sr", "4c", 0, 0.1553, 0.25], ["Pt", "4a", 0, 0, 0], ["Pt", "8f", 0, 0.2076, 0.5764], ["Pt", "8f", 0, 0.4473, 0.1441], ["Si", "4c", 0, 0.8843, 0.25], ["Si", "8f", 0, 0.3863, 0.539]], "relaxed_in": "r²SCAN", "starting_structure": "a calculated one from the Alexandria database"}, "values": {"filled_shells": {"Pt 5d": {"electrons_per_atom": 9.0, "centre_eV": -4.01, "lower_mark_eV": -6.6, "upper_mark_eV": -1.8}, "Si 3p": {"electrons_per_atom": 2.9, "centre_eV": -4.5, "lower_mark_eV": -7.6, "upper_mark_eV": -0.9}}, "states_at_the_fermi_level_per_eV_per_atom": 0.33, "mean_states_per_eV_per_atom_in_ranges_from_the_fermi_level": {"−1.5 to 0 eV": 0.42, "−0.3 to 0 eV": 0.33, "0 to 0.3 eV": 0.31, "0 to 1.5 eV": 0.29}, "shares_at_the_fermi_level_percent": {"Pt 5d": 44, "Si 3p": 31, "Sr 4d": 9, "the rest": 16}, "states_at_the_fermi_level_per_eV_per_atom_of_its_element": {"Sr 4d": 0.27, "Pt 5d": 0.26, "Si 3p": 0.3}}, "ground_state": {"method": "r²SCAN", "program": "our DFT code", "energy_above_hull_meV_per_atom": 10, "magnetic_order": "none"}, "notes_on_the_results": {"notes": ["Within 1.5 eV of the Fermi level the density of states, per eV and atom and averaged over about 0.1 eV, is highest (0.78) at −1.45 eV. Within 1.5 eV of the Fermi level it is lowest (0.26) at +0.40 eV."]}, "run_times": {"this_property": ["Our DFT code, r²SCAN single point with density of states, 2 runs (18 atoms, 300 k-points, 1,734-point k-mesh for the density of states): 52 s to 3.1 min each on 16 vCPUs.", "Of these, the runs added for the analysis of the shells (methods run: r²SCAN) used 50 vCPU-minutes.", "Of these, the runs added for the analysis of the Fermi level (methods run: r²SCAN) used 14 vCPU-minutes.", "A calculation may also rest on runs that weren't added for it."]}}